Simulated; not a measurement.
{"formula": "GaAl2N3", "space_group": "Cc", "property": "lattice thermal conductivity", "of": {"temperature_K": 300}, "method": {"name": "the phonons' Boltzmann equation with three-phonon, four-phonon and isotope scattering, and wave-like tunnelling between branches, on forces from r²SCAN", "program": "The DFT code, phono3py 4.13 and FourPhonon 1.3, with our own scripts for the force constants", "known_error": "In our test of r²SCAN near 300 K on 44 crystals that are bonded in three dimensions, it lay typically 13% above single crystals' measured values and 50% above polycrystals', and one in ten was off by a factor of 2."}, "notes": ["Ga and Al are ordered here on sites with like surroundings, over which a real sample may mix them at random. The conductivity is the ordered model's. Scattering by disorder is left out, so the disordered alloy's may be several times lower, above all where it mixes unlike masses.", "The conductivity is a mean over directions, for the perfect lattice as it is at 0 K, whether or not that survives to this temperature.", "The force constants were fitted to the forces in 142 randomly displaced supercells, with Born charges found by perturbation theory with r²SCAN.", "The strongest bonds set the cubic forces' share, which says little of a loosely held atom.", "The carriers' medians are weighted by the heat that each mode carries, and that of the free path needn't be the product of the other two. These medians follow whichever modes still carry the heat, so more scattering can raise them.", "Branches are counted from the lowest at each wavevector.", "The phonons' mesh has 810 wavevectors, and a listed mode's share of the heat is that of all its equivalent wavevectors together. The modes nearest Γ also stand for the longer waves that the mesh misses, so their shares, and those of the lowest frequencies, depend on the mesh.", "The grains' walls are taken to scatter every phonon. The values by axis within one grain have the bulk crystal's tunnelling.", "This cell is nearly made up of copies of a smaller one, whose branches it folds together, so tunnelling's share isn't settled. In our test, on structures that a learned potential relaxed and with its forces, practically pure MgO, Si and AlN in cells of 16 to 64 atoms got 11 to 25% less conductivity than in their own cells, and up to 22% of it counted as tunnelling, against under 1%.", "An element's sites are numbered in the order in which the structure lists them.", "Wavevectors q are in the reciprocal axes of the conventional cell. After ≡ comes the shortest equivalent one.", "The remaining notes are on the crystal's structure and ground state.", "The gap in r²SCAN is typically 20 to 30% too narrow, by our tests."], "structure": {"cell": {"a": 5.403, "b": 9.359, "c": 5.404, "beta": 109.48}, "sites": [["Ga", "4a", 0, 0.0844, 0], ["Al", "4a", 0, 0.2512, 0.4998], ["Al", "4a", 0.4993, 0.0831, 0.4998], ["N", "4a", 0.3692, 0.4123, 0.118], ["N", "4a", 0.3716, 0.245, 0.6281], ["N", "4a", 0.3837, 0.083, 0.1286]], "relaxed_in": "r²SCAN", "starting_structure": "a calculated one from the Alexandria database"}, "values": {"conductivity_W_per_m_K": 97, "conductivity_by_axis_W_per_m_K": {"a": 100, "b": 84, "c": 100}, "principal_conductivities_W_per_m_K": [84, 100, 110], "isotopically_pure_conductivity_W_per_m_K": 100, "conductivity_in_100_nm_grains_W_per_m_K": 27, "conductivity_by_axis_within_one_100_nm_grain_W_per_m_K": {"a": 28, "b": 23, "c": 31}, "frequency_below_which_heat_is_carried_in_100_nm_grains_cm-1": {"50%": 156, "90%": 363}, "percent_of_heat_by_the_lowest_three_branches_in_100_nm_grains": 62, "lattice_thermal_diffusivity_mm2_per_s": 40, "isochoric_heat_capacity_MJ_per_m3_K": 2.44, "heat_carriers": {"median_free_path_nm": 410, "median_speed_km_per_s": 5.5, "median_lifetime_ps": 69, "percent_of_heat_capacity_that_carries_half_the_heat": 0.86}, "frequency_below_which_heat_is_carried_cm-1": {"50%": 100, "90%": 219}, "percent_of_heat_by_frequency_cm-1": {"0 to 50": 10, "50 to 100": 40, "100 to 150": 29, "150 to 200": 9, "200 to 250": 2, "250 to 300": 3, "300 to 350": 3, "over 350": 4}, "percent_of_heat_by_branch": {"1": 35, "2": 29, "3": 23, "4": 1, "5": 1, "6": 1, "7 to 36": 10}, "modes_that_carry_the_most_heat": [{"branch": 3, "at": "q = (0, 1/5, 0)", "equivalent_wavevectors": 2, "frequency_cm-1": 69, "speed_km_per_s": 9.4, "lifetime_ps": 180, "percent_of_heat": 2.5}, {"branch": 3, "at": "q = (1/9, 1/5, 0)", "equivalent_wavevectors": 4, "frequency_cm-1": 95, "speed_km_per_s": 9.2, "lifetime_ps": 110, "percent_of_heat": 2.4}, {"branch": 1, "at": "q = (0, 1/5, 1/9)", "equivalent_wavevectors": 4, "frequency_cm-1": 50, "speed_km_per_s": 6.4, "lifetime_ps": 210, "percent_of_heat": 2.3}, {"branch": 3, "at": "q = (0, 1/5, 1/9)", "equivalent_wavevectors": 4, "frequency_cm-1": 93, "speed_km_per_s": 9.1, "lifetime_ps": 110, "percent_of_heat": 2.2}, {"branch": 1, "at": "q = (1/9, 0, −1/9)", "equivalent_wavevectors": 2, "frequency_cm-1": 51, "speed_km_per_s": 6.1, "lifetime_ps": 370, "percent_of_heat": 2.1}, {"branch": 1, "at": "q = (1/9, 1/5, 0)", "equivalent_wavevectors": 4, "frequency_cm-1": 49, "speed_km_per_s": 6.4, "lifetime_ps": 190, "percent_of_heat": 2.0}, {"branch": 3, "at": "q = (1/9, 0, 0)", "equivalent_wavevectors": 2, "frequency_cm-1": 77, "speed_km_per_s": 10, "lifetime_ps": 120, "percent_of_heat": 1.9}, {"branch": 3, "at": "q = (1/9, 0, −1/9)", "equivalent_wavevectors": 2, "frequency_cm-1": 72, "speed_km_per_s": 8.3, "lifetime_ps": 160, "percent_of_heat": 1.7}], "heat_capacity_weighted_anharmonic_linewidth_percent_of_frequency": 0.27, "cubic_forces_at_classical_thermal_displacements_percent_of_harmonic": 13, "four_phonon_percent_of_heat_carrying_phonons_scattering": 1, "tunnelling_percent_of_conductivity": null}, "ground_state": {"method": "r²SCAN", "program": "dft", "energy_above_hull_meV_per_atom": 18, "magnetic_order": "none"}, "notes_on_the_results": {"notes": ["The direction of the lowest principal value lies along b.", "The conductivity would be 2% higher without four-phonon scattering, and unchanged in the relaxation-time approximation.", "Our own correction for the longest sound waves, which phono3py's mesh samples poorly, gives 15% of the conductivity.", "By the fitted force constants, the lowest optical mode at Γ is 175 cm⁻¹, moving the atoms mostly along a, with 74% of its kinetic energy on Ga, 13% on Al and 13% on N; and the lowest mode of the waves that double the cell, at the zone-boundary point q = (1, 0, 0) ≡ (0, 1, 0), is 129 cm⁻¹, with 70% of its kinetic energy on Ga, 16% on N and 13% on Al (13% on Al2).", "A separate calculation of its harmonic spectrum, by frozen waves, found no imaginary mode at its own wavevectors.", "The remaining notes are on the crystal's structure and ground state.", "Another structure of this formula, one from the Materials Project in space group Cm, lies 12 meV per atom below the crystal."]}, "run_times": {"this_property": ["Drawing of randomly displaced supercells: 2 s on 4 vCPUs (Intel Xeon).", "r²SCAN single point, 48 runs: from 6 s (48 atoms, 12 k-points) to 17 s (60 atoms, 2×2×2 k-mesh) on 16 vCPUs, summing to 7.2 min.", "r²SCAN single point, 98 runs: from 7 s (36 atoms, 6 k-points) to 20 s (48 atoms, 9 k-points) on 4 vCPUs (AMD EPYC), summing to 23 min.", "r²SCAN DFPT permittivity and Born charges with their ground state (12 atoms, 80 k-points, further k-points of its own for the field's response): 24 s on 16 vCPUs (Intel Xeon).", "phono3py and FourPhonon, phonon Boltzmann transport with three-phonon scattering and randomly sampled four-phonon processes, after a fit of force constants to given forces (12 atoms, 810 three-phonon q-points): 8.8 min on 16 vCPUs (Intel Xeon).", "Together these used 5.9 vCPU-hours."]}}